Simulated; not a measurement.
{"material": "amorphous Zn₄₀B₃₇Si₂₃ oxide", "family": "silicate glasses and oxynitrides", "design": {"base": "B", "second": "Si", "second_percent": 23, "third": "Zn", "third_percent": 40, "fourth": null, "fourth_percent": 0, "nitrogen": 0}, "nominal_atomic_percent": {"B": 15.32, "O": 58.59, "Si": 9.52, "Zn": 16.56}, "method": "The learned potential PET-MAD-S 1.6 cooled 6 melts of about 102 atoms (starting temperature 3500 to 4300 K) at 96 to 120 K/ps, with its pressure corrected to DFT's, to 45% of their starting temperature, and then to 300 K in a few ps. r²SCAN+rVV10 then relaxed each glass's atoms and volume at 0 K. Springs kept the hot anions from pairing. So fast a quench leaves more disorder than a real glass has, and the composition may really crystallise or unmix. VASP then calculated the cells in r²SCAN+rVV10 at one k-point, without spin. A cell counts as relaxed if no force is over 0.15 eV/Å. A learned potential proposes how the ions follow a strain or a field, and directions in which it slides are pinned. That can leave one cell's modulus a fifth too high. The moduli are Voigt's averages, an upper bound. Neighbours are counted within 1.32 times the cation's usual distance to its three nearest anions, and their means are over the cations. The mean bond length averages each kind of bond's median. The formation energy is from the elements' crystals and molecules, whose runs had their own cutoff and k-meshes, with no correction. The electrons' responses are plain r²SCAN's. The spectrum is of independent electrons on a finer mesh, with the empty bands raised by HSE06's shift. Tauc's line is fitted where α is 30,000 to 200,000 per cm, and no gap is given where it ends well below the cells' lowest transitions. The index is at 633 nm, from ε∞ in a finite field, with that spectrum's dispersion.", "check_against_measurements": {"summary": "Against measurements on dense films and bulk glasses of oxides and oxynitrides, this method's mean error, and its root-mean-square error in a change, were: density 1% low and 5% (45 cases); Young's modulus 18% low and 21% (29 cases); index 1% high and 3% (34 cases); dielectric constant κ 3% low and 37% (76 cases); Tauc gap 13% low and 23% (31 cases, and 1 with no value). Over amorphous materials of all sorts, they were 1% high and 2% for 50 bond lengths, and 1% high and 13% for 53 coordination numbers. No formation energy or thermal conductivity was compared.", "properties": {"density": {"bar": "met", "least_change_taken_as_resolved": "12%"}, "Young's modulus": {"bar": "missed, with an error in a change of 21% (23% among films), against a bar of 11% and 64% for predicting no change", "least_change_taken_as_resolved": "26%"}, "refractive index": {"bar": "missed, with an error in a change of 4.1% among films, against a bar of 3.5% and 19% for predicting no change", "least_change_taken_as_resolved": "7%"}, "dielectric constant κ": {"bar": "missed, with an error in a change of 37% (45% among films), against a bar of 15% and 90% for predicting no change", "least_change_taken_as_resolved": "57%"}, "Tauc gap": {"bar": "missed, with an error in a change of 23%, against a bar of 9% and 39% for predicting no change", "least_change_taken_as_resolved": "26%"}, "mean bond length": {"bar": "missed, with an error in a change of 2.7% among films, against a bar of 2% and 22% for predicting no change", "least_change_taken_as_resolved": "4%"}, "mean coordination number": {"bar": "missed, with an error in a change of 13% (15% among films), against a bar of 10% and 69% for predicting no change", "least_change_taken_as_resolved": "17%"}}}, "density_g_per_cm3": {"mean": 3.371, "standard_error": 0.048, "cells": 6}, "youngs_modulus_gpa": {"mean": 61.286, "standard_error": 1.886, "cells": 6}, "refractive_index": {"mean": 1.646, "standard_error": 0.011, "cells": 4}, "static_dielectric_constant": {"mean": 7.08, "standard_error": 0.237, "cells": 4}, "mean_coordination": {"mean": 3.775, "standard_error": 0.018, "cells": 6}, "mean_bond_length_angstrom": {"mean": 1.716, "standard_error": 0.005, "cells": 6}, "formation_energy_ev_per_atom": {"mean": -2.32, "standard_error": 0.008, "cells": 6}, "reuss_lower_bound_on_youngs_modulus_gpa": 52.932, "neighbours": {"B": {"O": {"number": 3.032, "median_distance_angstrom": 1.373}}, "O": {"B": {"number": 0.796, "median_distance_angstrom": 1.373}, "Si": {"number": 0.654, "median_distance_angstrom": 1.624}, "Zn": {"number": 1.218, "median_distance_angstrom": 1.988}}, "Si": {"O": {"number": 4.034, "median_distance_angstrom": 1.624}}, "Zn": {"O": {"number": 4.317, "median_distance_angstrom": 1.988}}}, "notes_on_the_results": {"remarks": ["HSE06's highest filled and lowest empty levels at Γ, which may be a defect's, lie 4.97, 4.84, 4.76, 4.89 eV apart in the cells. It puts the six levels on each side of the gap 1.35 eV further apart, on average, than r²SCAN does.", "No Tauc gap is given, since the fitted line ends below the cells' lowest transitions.", "The cells' own indices are 1.642, 1.624, 1.641, 1.676, and those cells' mean density is 3.383 g/cm³."]}, "run_times": ["melt and quench on the learned potential PET-MAD-S 1.6 (with VASP's single points, to correct its pressure), 6 runs (97 to 104 atoms): 1,607 to 5,132 s each on 16 vCPUs (AMD EPYC, Intel Xeon).", "r²SCAN+rVV10 relaxation in VASP, 6 runs (97 to 104 atoms): 497 to 4,247 s each on 16 vCPUs (AMD EPYC, Intel Xeon).", "r²SCAN response to a field in VASP, 4 runs (97 to 104 atoms): 993 to 2,735 s each on 16 vCPUs (AMD EPYC, Intel Xeon).", "r²SCAN+rVV10 force constants in VASP, 4 runs (97 to 104 atoms): 1,010 to 1,714 s each on 16 vCPUs (AMD EPYC, Intel Xeon).", "r²SCAN+rVV10 elastic constants in VASP, 6 runs (97 to 104 atoms): 2,167 to 3,738 s each on 16 vCPUs (AMD EPYC, Intel Xeon).", "HSE06 levels in VASP, 4 runs (97 to 104 atoms): 128 to 202 s each on 16 vCPUs (AMD EPYC, Intel Xeon).", "r²SCAN optical spectrum in VASP, 4 runs (97 to 104 atoms): 934 to 1,706 s each on 16 vCPUs (AMD EPYC).", "r²SCAN response to a field in VASP (again, by damped steps, as the Born charges had missed their sum rule) (104 atoms): 2,306 s on 16 vCPUs (Intel Xeon)."]}